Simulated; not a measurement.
{"formula": "Ba2HgAsP", "space_group": "Cmc2_1", "property": "spin–orbit splittings at the band edges", "method": {"name": "r²SCAN with spin–orbit coupling", "program": "dft", "known_error": "In our tests on 11 semiconductors with no atom heavier than tellurium, r²SCAN's split-off energies were typically 5% under the measured ones (in Carrier and Wei, arXiv:cond-mat/0403409), while its gaps are usually too narrow, and its spin splittings have had only one test against measurement (Sakano et al., arXiv:1205.3005)."}, "notes": ["The bands, and so the gap, were made self-consistent with spin–orbit coupling, with no atom moved.", "Coordinates of k are in the reciprocal axes of the conventional cell."], "caution": "The crystal's structure or ground state is in some doubt; see the notes after the results.", "values": {"r²SCAN_gap_without_the_coupling_eV": 0.43, "r²SCAN_gap_with_the_coupling_eV": 0.42, "valence_top_at": "near k = (0.01, 0, 0)", "conduction_bottom_at": "near k = (0.01, 0, 0)", "valence_split_off_energy_eV": 0.14, "valence_spin_splitting_meV": 0, "valence_spin_splitting_coefficient_α_eV_Å": 0.26, "conduction_spin_splitting_meV": 7, "conduction_spin_splitting_coefficient_α_eV_Å": 0.36}, "structure": {"cell": {"a": 4.525, "b": 17.127, "c": 8.048}, "sites": [["Ba", "4a", 0, 0.0377, 0], ["Ba", "4a", 0, 0.2082, 0.3492], ["Hg", "4a", 0, 0.4012, 0.1507], ["As", "4a", 0, 0.4357, 0.7989], ["P", "4a", 0, 0.1704, 0.7331]], "relaxed_in": "r²SCAN+rVV10", "starting_structure": "a calculated one from the Open Quantum Materials Database"}, "ground_state": {"method": "r²SCAN+rVV10", "program": "dft", "energy_above_hull_meV_per_atom": 4, "magnetic_order": "none"}, "notes_on_the_results": {"notes": ["Without the coupling, the valence edge at Γ has three levels within 226 meV. With it, the second pair of levels there lies 188 meV lower than the first, and the third 300 meV lower. That fits one threefold level which the crystal field has split, with a split-off energy of 143 meV, though the levels' orbitals weren't examined.", "Without the coupling, the conduction edge isn't a threefold level that lies clear of the other bands, so it gets no split-off energy.", "Spins at the valence edge: the band's two branches lie within 1 meV of each other. Near Γ they part by 2αk, with a linear coefficient α of 0.26 eV Å along [1 0 0], 0.12 along [0 1 0], and next to nothing at right angles to both. The spins circle round the point at right angles to k, in Rashba's pattern. Their component along any one axis makes up at most 84% of their squared length, with each direction of k weighted by its splitting squared. Rashba's pattern makes up 87% of the spins' squared length, with the same weights.", "Spins at the conduction edge: the band's two branches lie 6.9 meV apart. The edge lies 0.010 Å⁻¹ from Γ, where time reversal makes them meet, and 1.8 meV lower than the band there. Near Γ they part by 2αk, with a linear coefficient α of 0.36 eV Å along [1 0 0], 0.15 along [0 1 0], and next to nothing at right angles to both. The spins mix Rashba's pattern with Dresselhaus's. Their component along any one axis makes up at most 86% of their squared length, with each direction of k weighted by its splitting squared. Rashba's pattern makes up 85% of the spins' squared length, with the same weights.", "The remaining notes are on the crystal's structure and ground state.", "In r²SCAN+rVV10, a gap as narrow as this crystal's is often half the real one, or less."]}, "run_times": {"this_property": ["r²SCAN single point, 2 runs (10 atoms): 12 s (45 k-points) and 37 s (144 k-points) on 4 vCPUs (Intel Xeon).", "r²SCAN single point with band energies (10 atoms, 80 k-points, bands at 96 k-points): 8 s on 16 vCPUs (AMD EPYC).", "r²SCAN single point with band energies (10 atoms, 80 k-points, bands at 4 k-points): 18 s on 4 vCPUs (Intel Xeon).", "r²SCAN+SOC single point with band energies (10 atoms, 48 k-points, with a search for the band edges over many further k-points): 36 s on 16 vCPUs (AMD EPYC).", "Together these used 16 vCPU-minutes."]}}